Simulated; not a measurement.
{"formula": "Hf3Rh2Cu", "space_group": "P4/mmm", "property": "Bader charges", "method": {"name": "r²SCAN, with Bader's analysis of the density", "program": "our DFT code", "known_error": "In our tests on over 100 crystals, our DFT code's and VASP's mean charges of an element differed by 0.01 e in the median, and by about 0.3 e at most, in perchlorates, where our DFT code's match a calculation with all the electrons."}, "notes": ["Sites are numbered by element in the order of the structure's list, and are given only where an element's atoms differ by 0.05 e or more.", "A Bader charge is not an oxidation state: in a salt it's usually smaller, and in an alloy it also counts how the atoms share the space.", "Our own script averages the atoms' charges, and gives any maximum of the density on a bond between two like atoms of a non-metal or metalloid to those atoms.", "Electrons between the atoms, as in an electride, count as an atom's unless the density has a maximum there.", "The values leave out spin–orbit coupling."], "structure": {"cell": {"a": 3.263, "c": 9.606}, "sites": [["Hf", "1a", 0, 0, 0], ["Hf", "2g", 0, 0, 0.3346], ["Rh", "2h", 0.5, 0.5, 0.1664], ["Cu", "1d", 0.5, 0.5, 0.5]], "relaxed_in": "r²SCAN", "starting_structure": "a calculated one from the Alexandria database"}, "values": {"mean_charges_e": {"Hf": 1.53, "Rh": -1.67, "Cu": -1.23}, "charges_of_unlike_sites_e": {"Hf1": 1.61, "Hf2": 1.48}, "mean_basin_volumes_Å3": {"Hf": 13.9, "Rh": 21.4, "Cu": 17.8}}, "ground_state": {"method": "r²SCAN", "program": "our DFT code", "energy_above_hull_meV_per_atom": 52, "magnetic_order": "none"}, "run_times": {"this_property": ["Our DFT code, r²SCAN single point with Bader charges (6 atoms, 864 k-points): 24 s on 4 vCPUs (AMD EPYC)."]}}